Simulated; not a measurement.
{"formula": "Sc6Ag5Al", "space_group": "Cmmm", "property": "relaxed structure and formation energy", "method": {"name": "r²SCAN", "program": "dft", "known_error": "On alloys and other crystals with few anions or none in our tests, it missed measured formation enthalpies by 0.05 eV per atom and volumes by 1.5% on average. Its competing phases and elements may have used any of our builds. Put on one zero, their energies agreed within 0.13 meV per atom in nine of ten, but about one magnetic run in fifty ended in another state."}, "notes": ["A learned potential took the relaxation's first steps, and DFT finished it. No distortion of lower symmetry was looked for, except any that an order of spins or orbitals brings, so the crystal may be unstable against one.", "The hull is built from a list of measured and predicted phases of these elements, in the same method. Most of those were relaxed by a learned potential and then loosely by DFT, which in a few left the potential's cell as it was.", "In our tests the cohesive energies of 22 transition metals missed by 0.4 eV per atom on average, and a compound carries its elements' errors in proportion.", "The states at the Fermi level are averaged over about 0.1 eV.", "A label such as Sc1 counts that element's sites, in the structure's order.", "The formation energy is relative to hcp Sc (ferromagnetic in r²SCAN, unlike the real metal; the moments lower that metal by about 40 meV per Sc atom), fcc Ag and fcc Al.", "Our list of phases has no other structure of this formula, so none was compared."], "structure": {"cell": {"a": 4.818, "b": 14.49, "c": 6.843}, "sites": [["Sc", "4k", 0, 0, 0.2466], ["Sc", "8n", 0, 0.3325, 0.2514], ["Ag", "2b", 0.5, 0, 0], ["Ag", "4i", 0, 0.1684, 0], ["Ag", "4j", 0, 0.1586, 0.5], ["Al", "2c", 0.5, 0, 0.5]], "relaxed_in": "r²SCAN", "before_relaxation": {"source": "a guess, made by putting other elements into a known structure and scaling its cell", "space_group": "Cmmm", "cell": {"a": 4.815, "b": 14.436, "c": 6.966}, "sites": [["Sc", "4k", 0, 0, 0.2408], ["Sc", "8n", 0, 0.3305, 0.244], ["Ag", "2b", 0.5, 0, 0], ["Ag", "4i", 0, 0.1653, 0], ["Ag", "4j", 0, 0.1668, 0.5], ["Al", "2c", 0.5, 0, 0.5]]}}, "values": {"formation_energy_eV_per_atom": -0.304, "energy_above_hull_meV_per_atom": 0, "cohesive_energy_eV_per_atom": 3.81, "band_gap_eV": 0.0, "states_at_fermi_level_per_eV_per_atom": 0.69, "unenhanced_sommerfeld_coefficient_mJ_per_K2_per_mol_of_atoms": 1.62, "density_g_per_cm3": 5.81, "volume_Å3_per_atom": 19.91, "magnetic_order": "none", "dimensions_of_bonding": 3, "is_polar": false, "nearest_neighbours_Å": {"Sc–Ag": 2.88, "Sc–Al": 2.96}, "neighbours": {"Sc1": "6 Ag (2 at 2.88, 2 at 2.94 and 2 at 2.97 Å), 2 Al at 2.97 Å and 6 Sc (1 at 3.37, 4 at 3.42 and 1 at 3.47 Å)", "Sc2": "7 Ag at 2.93 to 3.04 Å, 1 Al at 2.96 Å and 6 Sc at 3.39 to 3.44 Å", "Ag1": "8 Sc (4 at 2.94 and 4 at 2.98 Å), 2 Al at 3.42 Å and 4 Ag at 3.43 Å", "Ag2": "8 Sc (2 at 2.93, 4 at 2.96 and 2 at 2.97 Å) and 6 Ag (2 at 3.38, 2 at 3.42 and 2 at 3.43 Å)", "Ag3": "8 Sc (2 at 2.88, 4 at 2.95 and 2 at 3.04 Å), 2 Al at 3.33 Å and 2 Ag at 3.42 Å", "Al": "8 Sc (4 at 2.96 and 4 at 2.97 Å) and 6 Ag (4 at 3.33 and 2 at 3.42 Å)"}, "lowest_mixture_of_other_formulas": [{"formula": "Sc5Ag4Al", "space_group": "P4/mmm", "share_of_atoms": 0.833, "formation_energy_eV_per_atom": -0.311, "structure_is_from": "Alexandria"}, {"formula": "ScAg", "space_group": "Pm-3m", "share_of_atoms": 0.167, "formation_energy_eV_per_atom": -0.266, "structure_is_from": "the Materials Project"}], "energy_above_that_mixture_meV_per_atom": 0}, "notes_on_the_results": {"notes": ["The relaxed crystal is itself among the listed phases, one from Alexandria.", "No lower state came from starting with parallel or opposed spins."]}, "run_times": {"relaxation_and_ground_state": ["The learned potential PET-MAD, first guess at the structure, which DFT may not use (12 atoms): 12 s on 4 vCPUs (AMD EPYC).", "r²SCAN single point, 9 runs (12 atoms): from 10 s (144 k-points, light settings) to 28 s (144 k-points, spin-polarised, light settings) on 4 vCPUs (AMD EPYC), summing to 2.9 min.", "r²SCAN single point, 4 runs: from 10 s (12 atoms, 144 k-points, spin-polarised, light settings) to 20 s (24 atoms, 80 k-points, spin-polarised, light settings) on 16 vCPUs, summing to 57 s.", "r²SCAN relaxation (12 atoms, 160 k-points, 4 steps): 9 s on 16 vCPUs (AMD EPYC).", "r²SCAN single point with band energies (12 atoms, 192 k-points, bands at 190 k-points): 13 s on 16 vCPUs (AMD EPYC).", "Together these used 34 vCPU-minutes."]}}